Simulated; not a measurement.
{"formula": "NbReSi", "space_group": "Ima2", "property": "orbital make-up of the electronic states", "method": {"name": "r²SCAN, with Löwdin's projections of the states", "program": "our DFT code", "known_error": "In our tests on 61 crystals, our DFT code and VASP agreed within 0.05 eV on a centre and 1 point on a share nine times in ten, but another choice of orbitals often changes a share by 10 to 60% of itself, and typically moves a centre by 0.1 eV, or by 0.3 for an early metal's d and 0.7 for a metal's p."}, "notes": ["Our DFT code projects the states on free atoms' orbitals, made orthogonal by Löwdin's method, and our own script averages over energy, so counts and shares are approximate.", "A shell's centre is the mean energy of the middle 80% of its filled states, over all its element's atoms, and its marks are the means around their 10% and 90% points. Its count includes its share of the bonds, so a formally empty shell has one too.", "Energies are from the Fermi level, and states are counted down to −12 eV, or −17 for Nb 4d and Si 3p. A shell may have gaps between its marks, so its centre is a mean and needn't be a level. Weight in a distant band can pull a mark far out, and the centre too.", "Densities of states are of both spins, and are converged to about 5%, except beside narrow peaks and in dips. Those at the Fermi level are averaged over about 0.1 eV, so beside a steep edge they take in its tail.", "The rest of the states lies in shells that aren't named, such as most elements' outer s, or in no orbital, as between the atoms. Most metals' empty p shells aren't projected on, so their neighbours' counts and shares take in part of that weight.", "These states are calculated without spin–orbit coupling, which would split Re 5d."], "values": {"filled_shells": {"Nb 4d": {"electrons_per_atom": 4.3, "centre_eV": -3.21, "lower_mark_eV": -6.8, "upper_mark_eV": -0.9}, "Re 5d": {"electrons_per_atom": 6.1, "centre_eV": -3.11, "lower_mark_eV": -6.1, "upper_mark_eV": -0.9}, "Si 3p": {"electrons_per_atom": 2.8, "centre_eV": -4.45, "lower_mark_eV": -6.7, "upper_mark_eV": -2.0}}, "states_at_the_fermi_level_per_eV_per_atom": 0.43, "mean_states_per_eV_per_atom_in_ranges_from_the_fermi_level": {"−1.5 to 0 eV": 0.51, "−0.3 to 0 eV": 0.58, "0 to 0.3 eV": 0.36, "0 to 1.5 eV": 0.62}, "shares_at_the_fermi_level_percent": {"Nb 4d": 46, "Re 5d": 42, "Si 3p": 6, "the rest": 7}, "states_at_the_fermi_level_per_eV_per_atom_of_its_element": {"Nb 4d": 0.59, "Re 5d": 0.54, "Si 3p": 0.073}}, "structure": {"cell": {"a": 6.95, "b": 11.57, "c": 6.702}, "sites": [["Nb", "4b", 0.25, 0.0029, 0], ["Nb", "4b", 0.25, 0.2123, 0.3804], ["Nb", "4b", 0.25, 0.6962, 0.8841], ["Re", "4a", 0, 0, 0.338], ["Re", "8c", 0.0333, 0.6265, 0.2153], ["Si", "4b", 0.25, 0.0245, 0.5999], ["Si", "8c", 0.0034, 0.6678, 0.5866]], "relaxed_in": "r²SCAN", "starting_structure": "a calculated one from the Materials Project"}, "ground_state": {"method": "r²SCAN", "program": "our DFT code", "energy_above_hull_meV_per_atom": 0, "magnetic_order": "none"}, "notes_on_the_results": {"notes": ["Within 1.5 eV of the Fermi level the density of states, per eV and atom and averaged over about 0.1 eV, is highest (0.97) at +0.55 eV. Within 1.5 eV of the Fermi level it is lowest (0.20) at −0.50 eV."]}, "run_times": {"this_property": ["Our DFT code, r²SCAN single point with density of states (18 atoms, 6×6×6 k-mesh, 12×12×12 k-mesh for the density of states): 2.1 min on 16 vCPUs (AMD EPYC)."]}}